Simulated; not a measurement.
{"formula": "Na2UTe2O10", "space_group": "C2/m", "property": "surface energy and band edges", "of": {"face": "(0 0 1)", "termination": "O, with Te at 0.60 Å beneath it as cut"}, "method": {"name": "r²SCAN on a slab, with HSE06 for the band edges that are marked so", "program": "dft", "known_error": "In our tests on ten faces, ionisation energies were on average 0.4 eV off in HSE06 and 0.8 in r²SCAN, and up to 1.1 and 1.7 too low (MgO), and seven faces' affinities 0.3 and 0.4 eV off on average, and up to 0.9 and 1.2; the surface energy is untested."}, "notes": ["The cut breaks 8.2 Te–O (1.94 Å) bonds per nm², for the two new faces together.", "The slab is bare and stoichiometric. A learned potential (PET-OMat) chose its cut and starting positions, from which r²SCAN relaxed it, with its middle held. A reconstruction may have been missed.", "The remaining notes are on the crystal's structure and ground state.", "Where empty 5f levels set the gap, that in r²SCAN can be far narrower than a hybrid functional's, and we haven't tested it against measurement.", "With spin–orbit coupling a gap in r²SCAN is usually too narrow, so it needn't be nearer the real one than the gap without."], "caution": "Some of these results are doubtful; see the notes after them.", "values": {"surface_energy_J_per_m2": 0.72, "ionisation_energy_eV": 6.67, "electron_affinity_eV": 4.26, "ionisation_energy_hse06_eV": 7.55, "electron_affinity_hse06_eV": 3.62, "gap_at_face_eV": 2.41, "tensile_surface_stress_averaged_over_directions_N_per_m": -1.3, "outer_atoms_move_out_from_slab_middle_A": {"O": 0.62}}, "structure": {"cell": {"a": 12.559, "b": 3.894, "c": 8.565, "beta": 91.88}, "sites": [["Na", "4i", 0.282, 0, 0.2128], ["U", "2a", 0, 0, 0], ["Te", "4i", 0.4337, 0, 0.6477], ["O", "4i", 0.0486, 0, 0.3109], ["O", "4i", 0.1435, 0, 0.9816], ["O", "4i", 0.2943, 0, 0.693], ["O", "4i", 0.416, 0, 0.422], ["O", "4i", 0.4997, 0, 0.8544]], "relaxed_in": "r²SCAN", "starting_structure": "a calculated one from the Open Quantum Materials Database", "slab": {"atoms": 45, "thickness_A": 25.7, "surface_cell": {"a": 3.89, "b": 6.57, "gamma": 107.2}}}, "ground_state": {"method": "r²SCAN", "program": "dft", "energy_above_hull_meV_per_atom": 28, "magnetic_order": "none"}, "notes_on_the_results": {"notes": ["Relaxing moves Na atoms by up to 2.1 Å, so the values are of a face that has rearranged, and may no longer end as it was cut.", "The band edges in HSE06 rest on its gap for the crystal, of 3.94 eV. Spin–orbit coupling, which is left out, may narrow this gap, as it does those of UO₃'s forms by 0.4 to 1.0 eV (Wei et al., 2025). Without it, HSE06's gaps for four of those are 0.3 to 1.3 eV wider than the measured ones. A uranyl group also absorbs light from about 2.5 eV (Skrodzki et al., 2018, Sci. Rep. 8, 11629), by an excitation within the group, which a band gap leaves out.", "The values leave out spin–orbit coupling, which takes the crystal's gap from 2.41 to 2.19 eV, and can move both band edges."]}, "run_times": {"this_property": ["The learned potential PET-OMat, first guess at the structure, which DFT may not use (15 atoms): 13 s on 4 vCPUs (Intel Xeon).", "The learned potential PET-OMat, screening and relaxations of candidate slabs, 3 runs (at most 128 atoms): from 2.4 min (1 face) to 14 min (14 faces) on 16 vCPUs (AMD EPYC), summing to 20 min.", "r²SCAN relaxation in a fixed cell, 6 runs (cell with vacuum): from 20 s (30 atoms, 10 k-points, 6 steps) to 47 s (60 atoms, 10 k-points, 8 steps) on 16 vCPUs (AMD EPYC), summing to 3.3 min.", "r²SCAN single point, 6 runs (cell with vacuum): from 15 s (30 atoms, 18 k-points) to 31 s (60 atoms, 12 k-points) on 16 vCPUs (AMD EPYC), summing to 2.2 min.", "r²SCAN single point, 6 runs: from 14 s (15 atoms, 72 k-points) to 63 s (45 atoms, 8 k-points, cell with vacuum) on 4 vCPUs, summing to 2.8 min.", "r²SCAN single point with band energies, 3 runs (cell with vacuum): from 39 s (45 atoms, 18 k-points, bands at 26 k-points) to 52 s (45 atoms, 36 k-points, bands at 32 k-points) on 16 vCPUs (AMD EPYC), summing to 2.3 min.", "r²SCAN single point with band energies (15 atoms, 48 k-points, bands at 1 k-point): 10 s on 4 vCPUs (AMD EPYC).", "HSE06 single point with band energies (15 atoms, 48 k-points, bands at 3 k-points): 82 s on 16 vCPUs (AMD EPYC).", "HSE06 single point, 3 runs (8 k-points, cell with vacuum): from 3.4 min (30 atoms) to 22 min (45 atoms) on 16 vCPUs (AMD EPYC), summing to 32 min.", "Together these used 16 vCPU-hours.", "These runs were for 3 cuts of its faces together."]}}